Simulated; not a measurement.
{"property": "core-level binding energies and their shifts (XPS)", "surface": "bare α-Al₂O₃(0001)", "species": "What this step leaves on the surface.", "step": "Dissociative adsorption, on bare α-Al₂O₃(0001): Hf(NEtMe)₄ dissociates at its bond to NEtMe", "equation": "Hf(NEtMe)₄ → Hf(NEtMe)₃* + NEtMe*", "notation": "A star marks what is bound to the surface. NEtMe is ethylmethylamido.", "molecules": ["Hf(NEtMe)₄, tetrakis(ethylmethylamido)hafnium (TEMAH)"], "structure_from": "r²SCAN+rVV10 in our DFT code relaxed it, after a search with a learned potential. In that functional the step's energy is -6.16 eV, where a negative one is downhill. That doesn't show that the step occurs, and the product may have lower forms.", "series": ["Core levels after a step on several surfaces: Hf(NEtMe)₄ dissociates at its bond to NEtMe, changing the surface", "Core levels after a step on bare α-Al₂O₃(0001): M(NEtMe)₄ dissociates at its bond to NEtMe, changing the central atom M", "Core levels after a step on bare α-Al₂O₃(0001): HfL₄ dissociates at its bond to L, changing the ligand L"], "slab": "The slab was cut from the bulk crystal, with 4 Al–O₃–Al layers, of which the lowest is held. Its back is bare and relaxed. Here its cell has 56 Al, 84 O, Hf, 12 C, 4 N and 32 H in all, on 1.37 nm², which makes 0.73 of the added species per nm².", "definition": "A binding energy is the energy that takes one electron out of that atom's core shell, with the other electrons relaxed and the nuclei held, as in the main line of an X-ray photoelectron spectrum (XPS). It counts from the clean face's vacuum level, with the substrate's own lines held where they are on the clean face, as spectra are aligned in practice. A measured spectrum counts from the sample's Fermi level, and so lies several eV lower, so it's the distances between the lines here, the substrate's included, that compare with one. A shift is this line less the other, so that a positive one is a higher binding energy. Its initial-state part is the change in the depth of the shell's Kohn–Sham level without a hole, and its final-state part is the rest, which is negative where the hole is better screened. Satellites, multiplets and vibrations are left out.", "method": "Plane-wave PAW DFT in VASP 6.6.1, in r²SCAN, HSE06 and PBEsol, all on that one structure, with a cutoff of 450 eV, real-space projectors, Gaussian smearing of 0.05 eV, the Γ point, and the Coulomb kernel cut off across the vacuum. The PAW files are Al_GW, O, Hf_sv_GW, C, N_GW and H. Each energy is the difference of two self-consistent total energies, with and without the hole (ΔSCF). The hole is spherical and has no spin, and the rest of the core is frozen. The runs have no spin. The electron leaves the slab. Our own classical correction turns the thin slab, with a hole in every cell, into a thick solid with one hole. It treats the hole as a charge in a layered dielectric (after Komsa and Pasquarello, Phys. Rev. Lett. 110, 095505, 2013), whose permittivity is the slab's own answer to a field in r²SCAN. With a hole the bands' fillings are held, with few or no empty bands, so VASP's warnings of too few bands and of their order are expected. The energy is minimised until a step gains under 3 meV, or for at most 16 steps (twice, if those still gain over 30), in PBEsol from the ground state's orbitals, and then in each other functional from the last one's. That aims at the state which grows out of the ground state, though where the hole pulls an empty level down, electrons can drift into it. Charges are Bader's, from critic2, and count the hole's own. They're only a rough guide to a shift, since a hole makes its atom's basin swell, and the border between two atoms of one element moves easily. So a species' gain of Bader electrons overstates what the hole draws from the slab, most of all where its atom is bonded to the surface. A bond here is a distance within about 0.4 Å of the sum of two covalent radii.", "scale": "The calculation gives only differences, so each functional is made to match one measured line of each element, which no shift depends on: Hf 4f7/2 at 14.2 eV from the Fermi level in hafnium (as given by the X-Ray Data Booklet), with HSE06 made to match r²SCAN on HfCl4 gas instead; N 1s at 405.52 eV in NH3 gas (as given by Jana and Herbert, 2023); C 1s at 290.84 eV in CH4 gas (as given by Wang and Chong, 2025); O 1s at 539.9 eV in H2O gas (as given by Ozaki et al., 2016); Al 2p3/2 at 72.7 eV from the Fermi level in aluminium (as given by Preobrajenski et al., 2021), with HSE06 made to match r²SCAN on AlCl3 gas instead. ", "known_errors": "Our lab check was on OH, water and small molecules on oxides, half of them on TiO₂. r²SCAN missed 14 measured shifts between two lines of one element in one sample by 0.30 eV on average, or 11% of their mean size (HSE06 by 0.31 eV and PBEsol by 0.29 eV), and by 1.1 at most, and had the right sign in 14 of the 14 of 0.2 eV or more. It missed 4 distances between lines of unlike elements by 0.34 eV on average, or 0.16% (HSE06 by 0.26 eV and PBEsol by 0.53 eV), and by 0.5 at most. That met our own marks. It had no case like this one, with such a species on this sort of substrate, so these values' errors may be larger. A transition metal's own line in a compound is less sure: r²SCAN missed 6 measured shifts of Ti, Cr, Fe and Co between gases by 0.45 eV on average, or 18% (HSE06 by 0.30 eV). The scale of Hf and Al is set in a metallic crystal, and carries over to other materials less well. On such scales r²SCAN's binding energies of gases were off from measurements by -0.1 to +0.1 eV for Sn, -1.2 to -0.3 eV for Ti, -1.1 to -0.3 eV for Cr, +0.3 to +0.4 eV for Fe and +0.2 to +0.9 eV for Co (at most 0.3%), and no other element was tested. A distance between such a line and another element's has that error too, and shifts between like compounds should be surer. On the molecules by which we chose the PAW files, r²SCAN's shifts differed on average from those of all-electron PySCF, whose whole core relaxes, by 0.04 eV for Hf (2%; 3 molecules; 0.25 eV in the final-state part alone), 0.04 eV for N (1%; 8 molecules; 0.02 eV in the final-state part alone), 0.05 eV for C (1%; 10 molecules; 0.03 eV in the final-state part alone), 0.03 eV for O (2%; 8 molecules; 0.05 eV in the final-state part alone) and 0.15 eV for Al (6%; 6 molecules; 0.09 eV in the final-state part alone). In tests on a few insulators and semiconductors, a line moved by 0.03 eV on average and 0.16 at most with the holes twice as far apart, at the same coverage (21 holes, in PBEsol); by 0.03 eV on average and 0.10 at most with a thicker slab (9 holes, in PBEsol); by 0.01 eV on average and 0.08 at most with a finer k-mesh (15 holes, in PBEsol); by 0.03 eV on average and 0.13 at most with a cutoff of 600 eV and exact projectors (9 holes, in r²SCAN). Between our thin slabs of one compound, the distance of the substrate's own lines from each other varies by up to about 0.4 eV (0.7 in SrTiO₃). No shift of a surface species from a free molecule was checked against measurements, and such a one also has the error of the face's vacuum level. The lines are for this coverage, and include the field of the species in the other cells. In three PBEsol tests outside metals, a quarter of the coverage moved a line by 0.14 to 0.37 eV, or 14 to 27% of the species' change to the vacuum level. A line also depends on its structure: bonds 0.02 Å shorter moved one molecule's Hf 4f by 0.22 eV.", "doubts_on_the_structure": ["Each line's atom is described by its bonds in the structure that was used."], "not_calculated": "The lines of 2 further sorts of atom in or beside the species.", "substrate": {"about": "Its own lines are of a hole on one atom near the clean slab's middle, which is only 3 Å under its outermost atoms, moved by their initial-state shifts to the mean of that element's atoms there.", "binding_energy_eV": {"Al 2p3/2": {"r²SCAN": 78.69, "HSE06": 78.57, "PBEsol": 78.47}, "O 1s": {"r²SCAN": 535.34, "HSE06": 535.24, "PBEsol": 535.46}}, "electronic_permittivity_in_the_slab's_middle_in_r²SCAN": 3.2, "change_of_the_vacuum_level_from_the_clean_face's_in_r²SCAN_eV": -0.26}, "lines": [{"line": "Hf 4f7/2", "atom": "Hf1", "which_is": "Hf in C9H24HfN3, bonded to 3 N, and to 3 O of the surface", "atoms_like_it_with_itself": 1, "bond_lengths_ang": {"N": [2.0, 2.26, 2.29], "surface O": [2.14, 2.23, 2.28]}, "height_over_the_clean_face's_outermost_heavy_atom_ang": 1.6, "doubt": "Its energy was slow to settle, probably as electrons drifted into a level that the hole pulls down. So every functional's value may include some or all of that transfer, and a measured line may be split, or lie higher. ", "binding_energy_eV": {"r²SCAN": 21.65, "HSE06": 21.67, "PBEsol": 21.33}, "shifts": [{"from": "free Hf(NEtMe)4's Hf bonded to 4 N", "eV": {"r²SCAN": 1.52, "HSE06": 1.55, "PBEsol": 1.47}, "initial-state_part_in_r²SCAN_eV": 2.22, "final-state_part_in_r²SCAN_eV": -0.7}], "in_r²SCAN": {"bader_charge_without_and_with_the_hole_e": [2.5, 2.53], "species'_gain_of_bader_electrons_with_the_hole": 0.35, "correction_for_the_hole's_images_already_included_eV": 2.48}}, {"line": "N 1s", "atom": "N2", "which_is": "N in C9H24HfN3, bonded to 2 C and Hf, and to Al of the surface", "atoms_like_it_with_itself": 2, "bond_lengths_ang": {"C": [1.49, 1.49], "Hf": [2.29], "surface Al": [1.93]}, "height_over_the_clean_face's_outermost_heavy_atom_ang": 2.2, "binding_energy_eV": {"r²SCAN": 403.53, "HSE06": 403.63, "PBEsol": 403.7}, "shifts": [{"from": "free Hf(NEtMe)4's N bonded to 2 C and Hf", "eV": {"r²SCAN": 0.78, "HSE06": 0.82, "PBEsol": 0.76}, "initial-state_part_in_r²SCAN_eV": 1.39, "final-state_part_in_r²SCAN_eV": -0.61}], "in_r²SCAN": {"bader_charge_without_and_with_the_hole_e": [-1.45, -1.29], "species'_gain_of_bader_electrons_with_the_hole": 0.18, "correction_for_the_hole's_images_already_included_eV": 2.52}}, {"line": "C 1s", "atom": "C3", "which_is": "C in C9H24HfN3, bonded to 3 H and N", "atoms_like_it_with_itself": 3, "bond_lengths_ang": {"H": [1.09, 1.09, 1.1], "N": [1.48]}, "height_over_the_clean_face's_outermost_heavy_atom_ang": 2.9, "binding_energy_eV": {"r²SCAN": 290.41, "HSE06": 290.44, "PBEsol": 290.38}, "shifts": [{"from": "free Hf(NEtMe)4's C bonded to 3 H and N (the mean of 4 such atoms, at 290.79 eV in r²SCAN, which lie from 290.73 to 290.92)", "eV": {"r²SCAN": -0.38, "HSE06": -0.38, "PBEsol": -0.38}, "initial-state_part_in_r²SCAN_eV": 0.36, "final-state_part_in_r²SCAN_eV": -0.74}], "in_r²SCAN": {"bader_charge_without_and_with_the_hole_e": [0.31, -0.79], "species'_gain_of_bader_electrons_with_the_hole": 0.14, "range_of_the_like_atoms'_initial-state_shifts_from_this_one_eV": [-0.07, 0.27], "correction_for_the_hole's_images_already_included_eV": 2.55}}, {"line": "N 1s", "atom": "N4", "which_is": "N in C3H8N, bonded to 2 C, and to Al of the surface", "atoms_like_it_with_itself": 1, "bond_lengths_ang": {"C": [1.44, 1.44], "surface Al": [1.82]}, "height_over_the_clean_face's_outermost_heavy_atom_ang": 2.4, "binding_energy_eV": {"r²SCAN": 401.41, "HSE06": 401.41, "PBEsol": 401.63}, "shifts": [{"from": "free Hf(NEtMe)4's N bonded to 2 C and Hf", "eV": {"r²SCAN": -1.34, "HSE06": -1.4, "PBEsol": -1.31}, "initial-state_part_in_r²SCAN_eV": -1.07, "final-state_part_in_r²SCAN_eV": -0.27}], "in_r²SCAN": {"bader_charge_without_and_with_the_hole_e": [-1.48, -1.3], "species'_gain_of_bader_electrons_with_the_hole": 0.14, "correction_for_the_hole's_images_already_included_eV": 2.54}}, {"line": "N 1s", "atom": "N5", "which_is": "N in C9H24HfN3, bonded to 2 C and Hf", "atoms_like_it_with_itself": 1, "bond_lengths_ang": {"C": [1.46, 1.46], "Hf": [2.0]}, "height_over_the_clean_face's_outermost_heavy_atom_ang": 2.9, "binding_energy_eV": {"r²SCAN": 402.62, "HSE06": 402.65, "PBEsol": 402.81}, "shifts": [{"from": "free Hf(NEtMe)4's N bonded to 2 C and Hf", "eV": {"r²SCAN": -0.13, "HSE06": -0.17, "PBEsol": -0.13}, "initial-state_part_in_r²SCAN_eV": 0.66, "final-state_part_in_r²SCAN_eV": -0.79}], "in_r²SCAN": {"bader_charge_without_and_with_the_hole_e": [-1.28, -1.19], "species'_gain_of_bader_electrons_with_the_hole": 0.19, "correction_for_the_hole's_images_already_included_eV": 2.54}}, {"line": "C 1s", "atom": "C6", "which_is": "C in C9H24HfN3, bonded to 2 H, N and C", "atoms_like_it_with_itself": 1, "bond_lengths_ang": {"H": [1.09, 1.1], "N": [1.46], "C": [1.52]}, "height_over_the_clean_face's_outermost_heavy_atom_ang": 2.8, "binding_energy_eV": {"r²SCAN": 289.98, "HSE06": 290.0, "PBEsol": 290.02}, "shifts": [{"from": "free Hf(NEtMe)4's C bonded to 2 H, N and C", "eV": {"r²SCAN": -0.84, "HSE06": -0.86, "PBEsol": -0.82}, "initial-state_part_in_r²SCAN_eV": -0.02, "final-state_part_in_r²SCAN_eV": -0.82}], "in_r²SCAN": {"bader_charge_without_and_with_the_hole_e": [0.42, -0.74], "species'_gain_of_bader_electrons_with_the_hole": 0.13, "correction_for_the_hole's_images_already_included_eV": 2.55}}, {"line": "C 1s", "atom": "C7", "which_is": "C in C9H24HfN3, bonded to 2 H, N and C", "atoms_like_it_with_itself": 2, "bond_lengths_ang": {"H": [1.09, 1.1], "N": [1.49], "C": [1.52]}, "height_over_the_clean_face's_outermost_heavy_atom_ang": 2.9, "binding_energy_eV": {"r²SCAN": 290.75, "HSE06": 290.81, "PBEsol": 290.77}, "shifts": [{"from": "free Hf(NEtMe)4's C bonded to 2 H, N and C", "eV": {"r²SCAN": -0.06, "HSE06": -0.05, "PBEsol": -0.07}, "initial-state_part_in_r²SCAN_eV": 0.76, "final-state_part_in_r²SCAN_eV": -0.82}], "in_r²SCAN": {"bader_charge_without_and_with_the_hole_e": [0.32, -0.75], "species'_gain_of_bader_electrons_with_the_hole": 0.13, "range_of_the_like_atoms'_initial-state_shifts_from_this_one_eV": [0.0, 0.16], "correction_for_the_hole's_images_already_included_eV": 2.58}}, {"line": "C 1s", "atom": "C8", "which_is": "C in C9H24HfN3, bonded to 3 H and C", "atoms_like_it_with_itself": 1, "bond_lengths_ang": {"H": [1.09, 1.09, 1.09], "C": [1.52]}, "height_over_the_clean_face's_outermost_heavy_atom_ang": 2.9, "binding_energy_eV": {"r²SCAN": 288.94, "HSE06": 288.94, "PBEsol": 288.98}, "shifts": [{"from": "free Hf(NEtMe)4's C bonded to 3 H and C", "eV": {"r²SCAN": -1.16, "HSE06": -1.17, "PBEsol": -1.12}, "initial-state_part_in_r²SCAN_eV": -0.29, "final-state_part_in_r²SCAN_eV": -0.87}], "in_r²SCAN": {"bader_charge_without_and_with_the_hole_e": [0.04, -1.09], "species'_gain_of_bader_electrons_with_the_hole": 0.11, "correction_for_the_hole's_images_already_included_eV": 2.56}}, {"line": "C 1s", "atom": "C9", "which_is": "C in C9H24HfN3, bonded to 3 H and C", "atoms_like_it_with_itself": 2, "bond_lengths_ang": {"H": [1.09, 1.09, 1.09], "C": [1.52]}, "height_over_the_clean_face's_outermost_heavy_atom_ang": 3.2, "binding_energy_eV": {"r²SCAN": 289.72, "HSE06": 289.75, "PBEsol": 289.72}, "shifts": [{"from": "free Hf(NEtMe)4's C bonded to 3 H and C", "eV": {"r²SCAN": -0.38, "HSE06": -0.37, "PBEsol": -0.38}, "initial-state_part_in_r²SCAN_eV": 0.45, "final-state_part_in_r²SCAN_eV": -0.83}], "in_r²SCAN": {"bader_charge_without_and_with_the_hole_e": [0.03, -1.1], "species'_gain_of_bader_electrons_with_the_hole": 0.12, "range_of_the_like_atoms'_initial-state_shifts_from_this_one_eV": [0.0, 0.23], "correction_for_the_hole's_images_already_included_eV": 2.59}}, {"line": "C 1s", "atom": "C10", "which_is": "C in C3H8N, bonded to 2 H, N and C", "atoms_like_it_with_itself": 1, "bond_lengths_ang": {"H": [1.09, 1.11], "N": [1.44], "C": [1.53]}, "height_over_the_clean_face's_outermost_heavy_atom_ang": 3.0, "binding_energy_eV": {"r²SCAN": 289.51, "HSE06": 289.54, "PBEsol": 289.58}, "shifts": [{"from": "free Hf(NEtMe)4's C bonded to 2 H, N and C", "eV": {"r²SCAN": -1.3, "HSE06": -1.32, "PBEsol": -1.26}, "initial-state_part_in_r²SCAN_eV": -0.62, "final-state_part_in_r²SCAN_eV": -0.68}], "in_r²SCAN": {"bader_charge_without_and_with_the_hole_e": [0.43, -0.71], "species'_gain_of_bader_electrons_with_the_hole": 0.11, "correction_for_the_hole's_images_already_included_eV": 2.59}}, {"line": "O 1s", "atom": "O11", "which_is": "surface O bonded to 3 Al, and to Hf of the species", "atoms_like_it_with_itself": 3, "bond_lengths_ang": {"Al": [1.79, 1.83, 1.99], "species Hf": [2.28]}, "height_over_the_clean_face's_outermost_heavy_atom_ang": -0.1, "binding_energy_eV": {"r²SCAN": 535.74, "HSE06": 535.68, "PBEsol": 535.84}, "shifts": [{"from": "the substrate's own line", "eV": {"r²SCAN": 0.4, "HSE06": 0.44, "PBEsol": 0.38}, "initial-state_part_in_r²SCAN_eV": 0.42, "final-state_part_in_r²SCAN_eV": -0.02}], "in_r²SCAN": {"bader_charge_without_and_with_the_hole_e": [-1.61, -0.94], "range_of_the_like_atoms'_initial-state_shifts_from_this_one_eV": [-0.05, 0.3], "correction_for_the_hole's_images_already_included_eV": 2.36}}, {"line": "Al 2p3/2", "atom": "Al12", "which_is": "surface Al bonded to 3 O, and to N of the species", "atoms_like_it_with_itself": 1, "bond_lengths_ang": {"O": [1.76, 1.77, 1.78], "species N": [1.82]}, "height_over_the_clean_face's_outermost_heavy_atom_ang": 0.5, "binding_energy_eV": {"r²SCAN": 77.08, "HSE06": 77.0, "PBEsol": 77.02}, "shifts": [{"from": "the substrate's own line", "eV": {"r²SCAN": -1.61, "HSE06": -1.57, "PBEsol": -1.45}, "initial-state_part_in_r²SCAN_eV": -1.84, "final-state_part_in_r²SCAN_eV": 0.23}], "in_r²SCAN": {"bader_charge_without_and_with_the_hole_e": [2.47, 2.94], "correction_for_the_hole's_images_already_included_eV": 2.39}}, {"line": "Al 2p3/2", "atom": "Al13", "which_is": "surface Al bonded to 3 O, and to N of the species", "atoms_like_it_with_itself": 2, "bond_lengths_ang": {"O": [1.71, 1.72, 1.78], "species N": [1.93]}, "height_over_the_clean_face's_outermost_heavy_atom_ang": 0.4, "binding_energy_eV": {"r²SCAN": 78.12, "HSE06": 78.06, "PBEsol": 78.01}, "shifts": [{"from": "the substrate's own line", "eV": {"r²SCAN": -0.57, "HSE06": -0.51, "PBEsol": -0.47}, "initial-state_part_in_r²SCAN_eV": -0.69, "final-state_part_in_r²SCAN_eV": 0.12}], "in_r²SCAN": {"bader_charge_without_and_with_the_hole_e": [2.46, 2.91], "correction_for_the_hole's_images_already_included_eV": 2.38}}, {"line": "O 1s", "atom": "O14", "which_is": "surface O bonded to 5 Al", "atoms_like_it_with_itself": 1, "bond_lengths_ang": {"Al": [1.86, 1.95, 2.05, 2.07, 2.2]}, "height_over_the_clean_face's_outermost_heavy_atom_ang": -2.2, "binding_energy_eV": {"r²SCAN": 535.5, "HSE06": 535.4, "PBEsol": 535.62}, "shifts": [{"from": "the substrate's own line", "eV": {"r²SCAN": 0.16, "HSE06": 0.16, "PBEsol": 0.15}, "initial-state_part_in_r²SCAN_eV": 0.25, "final-state_part_in_r²SCAN_eV": -0.09}], "in_r²SCAN": {"bader_charge_without_and_with_the_hole_e": [-1.7, -0.99], "correction_for_the_hole's_images_already_included_eV": 2.26}}, {"line": "O 1s", "atom": "O15", "which_is": "surface O bonded to 5 Al", "atoms_like_it_with_itself": 1, "bond_lengths_ang": {"Al": [1.88, 1.92, 2.02, 2.09, 2.23]}, "height_over_the_clean_face's_outermost_heavy_atom_ang": -2.1, "binding_energy_eV": {"r²SCAN": 535.82, "HSE06": 535.73, "PBEsol": 535.93}, "shifts": [{"from": "the substrate's own line", "eV": {"r²SCAN": 0.49, "HSE06": 0.49, "PBEsol": 0.47}, "initial-state_part_in_r²SCAN_eV": 0.61, "final-state_part_in_r²SCAN_eV": -0.12}], "in_r²SCAN": {"bader_charge_without_and_with_the_hole_e": [-1.7, -0.99], "correction_for_the_hole's_images_already_included_eV": 2.26}}, {"line": "Al 2p3/2", "atom": "Al16", "which_is": "surface Al bonded to 6 O", "atoms_like_it_with_itself": 1, "bond_lengths_ang": {"O": [1.73, 1.73, 1.81, 2.09, 2.2, 2.24]}, "height_over_the_clean_face's_outermost_heavy_atom_ang": -0.7, "binding_energy_eV": {"r²SCAN": 78.57, "HSE06": 78.49, "PBEsol": 78.37}, "shifts": [{"from": "the substrate's own line", "eV": {"r²SCAN": -0.12, "HSE06": -0.09, "PBEsol": -0.1}, "initial-state_part_in_r²SCAN_eV": -0.18, "final-state_part_in_r²SCAN_eV": 0.06}], "in_r²SCAN": {"bader_charge_without_and_with_the_hole_e": [2.48, 2.91], "correction_for_the_hole's_images_already_included_eV": 2.31}}], "agreement_of_the_functionals": {"shifts_whose_sign_they_agree_on": 14, "shifts_whose_sign_they_disagree_on": 0, "other_shifts_within_0.1_eV_of_zero_in_one_or_more": 2, "their_mean_span": "0.05 eV, or 8% of the shifts' mean size"}, "clean_face's_top_atoms'_binding_energies_in_r²SCAN_eV": ["Al bonded to 3 O, 0.0 Å deep: 79.04", "O bonded to 3 Al, 0.1 Å deep: 535.48", "Al bonded to 6 O, 1.0 Å deep: 78.19", "Al bonded to 6 O, 1.3 Å deep: 78.65"], "structure": {"about": "In Å, with z along the outward normal. The atoms with lines are numbered, and the rest of the species and the slab's nearest atoms follow.", "cell_ang": [[12.576, 0.0, 0.0], [-6.288, 10.891, 0.0], [0.0, 0.0, 22.0]], "atoms": ["Hf1 0.00 0.00 0.00", "N2 1.38 -1.71 0.65", "C3 -2.78 0.77 1.37", "N4 -7.23 1.13 0.78", "N5 0.32 1.50 1.29", "C6 0.15 2.94 1.23", "C7 1.07 -2.98 1.36", "C8 1.46 3.71 1.34", "C9 -3.63 -2.11 1.66", "C10 -7.48 2.38 1.47", "O11 -1.12 -1.07 -1.67", "Al12 -7.21 1.01 -1.03", "Al13 1.76 -2.14 -1.20", "O14 2.08 3.51 -3.80", "O15 -0.54 3.05 -3.70", "Al16 0.86 2.57 -2.23", "C -6.22 3.17 1.83", "C -6.79 0.08 1.66", "H -5.55 2.58 2.47", "H -5.69 3.43 0.92", "H -6.47 4.09 2.37", "H -8.10 3.01 0.82", "H -8.07 2.20 2.39", "H -7.55 -0.17 2.43", "H -6.60 -0.84 1.08", "H -5.87 0.31 2.21", "C -2.22 -1.62 1.37", "N -2.14 -0.34 0.63", "H -4.16 -1.44 2.35", "H -3.59 -3.10 2.11", "H -4.21 -2.18 0.73", "H -1.67 -1.53 2.32", "H -1.71 -2.38 0.76", "H -3.87 0.65 1.41", "H -2.57 1.71 0.86", "H -2.40 0.83 2.39", "C 0.93 -2.88 2.87", "C 2.65 -1.12 1.16", "H 0.14 -2.19 3.17", "H 1.86 -2.57 3.35", "H 0.67 -3.87 3.27", "H 1.87 -3.70 1.13", "H 0.16 -3.39 0.91", "H 2.96 -0.26 0.55", "H 3.46 -1.85 1.10", "H 2.57 -0.79 2.19", "C 0.59 1.03 2.64", "H 1.28 4.78 1.23", "H 2.14 3.41 0.55", "H 1.95 3.55 2.31", "H -0.33 3.20 0.28", "H -0.54 3.25 2.03", "H 0.55 -0.07 2.69", "H -0.16 1.41 3.35", "H 1.58 1.32 3.00", "O 3.31 -2.67 -1.71", "O 0.49 -3.15 -1.77", "O 2.40 1.95 -1.74", "O 0.59 4.21 -1.73", "O -7.47 2.60 -1.73", "O -5.71 0.41 -1.73", "O 1.40 -0.47 -1.67", "O -8.49 -0.03 -1.71", "Al -2.76 -0.54 -1.18", "O -0.34 1.38 -1.59", "Al -0.04 -0.08 -2.76", "Al 0.87 2.55 -4.84", "Al -1.91 2.00 -2.86", "Al 1.77 5.17 -2.81", "Al -0.92 -2.64 -2.87", "Al -0.93 4.64 -2.53", "Al 3.60 3.03 -2.52", "Al 3.58 3.06 -5.14", "Al -0.94 4.69 -5.16", "O 1.08 1.00 -3.80", "O -4.00 -1.59 -1.71", "O -2.05 3.49 -1.69", "O 3.83 1.64 -3.89", "O 3.17 4.59 -1.71"]}, "run_times": ["the ground state of a slab in VASP, in PBEsol and then r²SCAN and then HSE06, with its answer to a field (189 atoms): 3,112 s on 16 vCPUs (Intel Xeon).", "a core hole of a slab in VASP, in PBEsol and then r²SCAN and then HSE06, 16 runs (189 atoms): 1,123 to 2,384 s each on 16 vCPUs (AMD EPYC, Intel Xeon)."]}